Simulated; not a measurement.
{"formula": "FeAl", "space_group": "P4/mmm", "property": "plasma frequency and Fermi velocity", "method": {"name": "r²SCAN", "program": "The DFT code and BoltzTraP2 26.3.1", "known_error": "In our tests on 28 metals, its plasma frequencies missed the measured ones by 13% in the median and were mostly too high, most of all in the magnets Fe and FeSn, at 1.7 and 2.6 times the measured."}, "notes": ["BoltzTraP2 interpolated the bands from 357 irreducible k-points. The sums over the Fermi surface are at 300 K, without spin–orbit coupling. The plasma frequency is Drude's, unscreened. All electrons are taken to have one mean free path λ, which isn't calculated. Correlations that make electrons heavier are left out.", "These are the figures of the magnetic order that is given, and can change much with that order.", "The remaining notes are on the crystal's structure and ground state.", "A real form can lie above another if it is made at high pressure or temperature. DFT can also misrank two forms, as r²SCAN puts rutile above anatase, and hcp Co above bcc.", "r²SCAN puts the magnetic metals Cr, Fe and Co too low in energy beside many of their compounds, so one that has been made can seem unstable, most of all where that element is among its competing phases.", "r²SCAN can give a metal moments that are too large, or that the real one lacks, and can choose the wrong order."], "values": {"plasma_frequency_eV": 4.71, "rms_fermi_velocity_1e5_m_per_s": 4.66, "resistivity_times_mean_free_path_1e-16_ohm_m2": 10.6, "lowest_plasma_frequency_eV": 4.58, "highest_plasma_frequency_eV": 4.97, "resistivity_times_mean_free_path_along_best_axis_1e-16_ohm_m2": 9.54, "resistivity_times_mean_free_path_along_worst_axis_1e-16_ohm_m2": 11.1}, "structure": {"cell": {"a": 3.052, "c": 2.711}, "sites": [["Fe", "1a", 0, 0, 0], ["Al", "1d", 0.5, 0.5, 0.5]], "relaxed_in": "r²SCAN", "starting_structure": "a measured one from the Crystallography Open Database"}, "ground_state": {"method": "r²SCAN", "program": "dft", "energy_above_hull_meV_per_atom": 45, "magnetic_order": "antiferromagnetic"}, "notes_on_the_results": {"notes": ["The plasma frequency is 4.58 eV in the ab plane and 4.97 along c, with a root mean square of 4.71.", "The resistivity times λ is 11.1 × 10⁻¹⁶ Ω m² in the ab plane and 9.54 along c, with a harmonic mean of 10.6.", "The remaining notes are on the crystal's structure and ground state.", "The crystal's relaxation began in space group Pm-3m with 2 atoms in the primitive cell, and didn't keep that symmetry.", "Another structure of this formula, one built by analogy with a form of FeGa, in space group R-3m, lies 34 meV per atom below the crystal."]}, "run_times": {"this_property": ["r²SCAN single point with band energies (4 atoms, 4,056 k-points, bands at 150 k-points, spin-polarised): 15 s on 4 vCPUs (AMD EPYC).", "r²SCAN single point with band energies, 2 runs (4 atoms, 4,056 k-points, spin-polarised): 11 s (bands at 357 k-points) and 11 s (bands at 320 k-points) on 16 vCPUs.", "BoltzTraP2, band interpolation and Boltzmann transport, 2 runs (4 atoms, 8 bands): 8 s (150 irreducible k-points) and 9 s (357 irreducible k-points) on 4 vCPUs (Intel Xeon).", "Together these used 8.0 vCPU-minutes."]}}